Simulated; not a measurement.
{"formula": "Rb2OsO2Br4", "space_group": "I4/mmm", "property": "refractive index and optical absorption", "method": {"name": "r²SCAN+rVV10 by independent particles, moved to HSE06's gap, without excitons, local fields, phonons or spin–orbit coupling", "program": "dft", "known_error": "In our tests on 54 crystals with direct gaps over 1.2 eV, it missed the refractive index measured below the gap by 3% on average, while Abbe numbers were about a quarter too high, and absorption near the edge was often only half the measured."}, "notes": ["If p, d or f levels of Os form a band edge, spin–orbit coupling mixes them, which can brighten a weak or forbidden transition, though not one that parity forbids.", "If this gap lies between the filled and the empty d levels of Os, excitations within that shell can absorb light far below it.", "The onsets share the error of HSE06's gap. In our tests on 13 compounds of Ru, Rh or Os without moments, to which it gave under 2.3 eV, HSE06's gap was always wider than the measured one, by 0.35 eV on average.", "Coordinates of k are in the reciprocal axes of the conventional cell.", "The remaining notes are on the crystal's structure and ground state.", "The gap in r²SCAN+rVV10 is typically 20 to 30% too narrow, by our tests."], "structure": {"cell": {"a": 7.414, "c": 9.222}, "sites": [["Rb", "4d", 0, 0.5, 0.25], ["Os", "2a", 0, 0, 0], ["O", "4e", 0, 0, 0.1879], ["Br", "8h", 0.2442, 0.2442, 0]], "relaxed_in": "r²SCAN+rVV10", "starting_structure": "a calculated one, made by putting other elements into a structure from the Materials Project or the Crystallography Open Database and relaxing it with the learned potential PET-OMat"}, "values": {"refractive_index_at_long_wavelengths": 1.97, "electronic_permittivity": 3.86, "refractive_index_at_589_nm": 2.05, "refractive_index_at_589_nm_by_polarisation": {"across c": 2.02, "along c": 2.12}, "birefringence_at_long_wavelengths": 0.088, "birefringence_at_589_nm": 0.104, "abbe_number": 15, "onset_of_direct_absorption_at_1_per_μm_eV": 3.91, "onset_above_band_gap_eV": 1.03, "onset_of_direct_absorption_at_10_per_μm_eV": 4.12, "direct_absorption_at_589_nm_per_μm": 0, "efficiency_of_an_ideal_solar_cell_0.5_μm_thick_by_direct_absorption_percent": 1.2}, "ground_state": {"method": "r²SCAN+rVV10", "program": "dft", "energy_above_hull_meV_per_atom": 31, "magnetic_order": "none"}, "notes_on_the_results": {"notes": ["Every transition is moved up by 0.98 eV, which makes the least direct gap 2.88 eV, as in HSE06. That is also its band gap.", "The transition across r²SCAN+rVV10's least direct gap, at the zone-boundary point k = (0.5, 0.5, 0), is forbidden or nearly so: its Kane energy 2|p|²/m is under 0.01 eV. The first transition at that point whose mean Kane energy is 1 eV or more lies 1.32 eV higher.", "Direct absorption that is under 1 per μm, but can still matter in a thick piece, begins at the least direct gap of 2.88 eV.", "The polarisations' onsets lie close together: their spread, from where one reaches 1 per μm to where all do, is 0.03 eV.", "Up to 10 eV, the mean ε₂, smoothed by 0.1 eV, has peaks of 7.4 at 4.4 eV and 6.2 at 6.5 eV.", "Sunlight (AM1.5G) offers 2.5 mA/cm² above the band gap of 2.88 eV, of which a film 500 nm thick on a mirror, with no reflection at its front, absorbs 0.5. With only the radiative loss of a perfect absorber with that gap, a film's efficiency would be 1.2%."]}, "run_times": {"this_property": ["HSE06 single point with band energies (9 atoms, 45 k-points, bands at 4 k-points): 14 s on 16 vCPUs (Intel Xeon).", "r²SCAN+rVV10 single point with independent-particle optics (9 atoms, 75 k-points, 88 bands, k·p interpolation between the k-points): 50 s on 4 vCPUs (Intel Xeon).", "r²SCAN+rVV10 single point with independent-particle optics (9 atoms, 75 k-points, 1 k-point for the optics, 22 empty bands): 25 s on 4 vCPUs (Intel Xeon).", "Together these used 8.7 vCPU-minutes."]}}